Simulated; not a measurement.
{"material": "Rh(001) on AlN(10−10) (wurtzite structure)", "family": "metal films on covalent crystals", "design": {"metal": "Rh(001)", "substrate": "AlN(10-10)"}, "interface": "Rh(001) on AlN(10−10) (wurtzite structure)", "metal_structure": "fcc", "model": "A clean film on a clean face, at 0 K. It is strained to a common cell with at least six of its atoms to a layer, and never to a smaller one or a multiple of that, even where the two lattices match, so it usually meets the face at many different sites. The work of adhesion is the work to part them, or twice the metal's surface energy if that is less. The contact angle follows from it by the Young–Dupré equation.", "method": "r²SCAN+rVV10 with PAW at 450 eV, in the DFT code. The learned potential PET-MAD searched for the face's reconstruction and the film's placing, and DFT relaxed the lowest that it found, with the ceramic's lower half held and the film's outer layers rigid. There is no dipole correction. Each material's crystal and surface energy, and an insulator's band edges, were calculated once beforehand, and aren't among this design's timed runs.", "check_against_measurements": {"summary": "This method failed its check. The work of adhesion was compared with published wetting, mostly read at second hand. Nearly all is of liquid drops, whose works were divided by 0.78, the median ratio of the liquids' measured tensions to the calculated surface energies. On 27 pairs, changes were 0.65 J/m² off, where 0.45 was allowed and predicting none gives 0.61, and the values were 0.7 J/m² too high on average, perhaps because the measured faces were oxidised. Changes of metal on one crystal were 0.44 off, against 0.70, and changes of crystal 0.92, against 0.36. The angle was not scored, and the height and the barrier are unchecked. Only six of the listed crystals were compared, and no film of Sb, Bi or a compound.", "properties": {}}, "work_of_adhesion_J_per_m2": 3.09, "work_to_part_J_per_m2": 3.09, "work_to_part_before_sides_relax_J_per_m2": 3.75, "work_to_part_by_PET_MAD_J_per_m2": 2.56, "given_back_as_sides_relax_J_per_m2": {"film": 0.1, "ceramic": 0.55}, "contact_angle_degrees": 90, "metal_surface_energy_J_per_m2": 3.08, "ceramic_surface_energy_mean_of_both_faces_J_per_m2": 2.61, "first_layer_above_highest_ceramic_atom_angstrom": 1.94, "first_layer_to_nearest_ceramic_atom": {"Rh–Al": {"least_angstrom": 2.47, "mean_angstrom": 2.67, "film_atoms": 11, "film_atoms_near_the_least": 9, "near_means_within_angstrom": 0.35}, "Rh–N": {"least_angstrom": 2.07, "mean_angstrom": 2.56, "film_atoms": 11, "film_atoms_near_the_least": 6, "near_means_within_angstrom": 0.35}}, "in_the_top_angstrom_of_a_cell_of_the_bare_face": "2 N and 2 Al", "area_angstrom2": 77.1, "film_principal_strains": [-0.0011, -0.0214], "angle_as_laid_between_film_shortest_in_plane_bond_and_face_shortest_repeat_degrees": 31.0, "k_mesh": [5, 2, 1], "electron_barrier_with_HSE06_edges_eV": 3.43, "ceramic_HSE06_gap_on_its_mesh_eV": 5.63, "barrier_range_over_the_middle_atoms_eV": 0.47, "barrier_definition": "The bulk's HSE06 conduction edge, lined up on the electrostatic potential at the slab's middle atoms, less the slab's r²SCAN+rVV10 Fermi level. The range is the span of those atoms' line-ups. That span is between single sites of a thin, relaxed slab, and isn't the mean's error. In 173 test designs the innermost atoms alone moved the mean by at most about 0.25 eV.", "bulk_HSE06_and_r2SCAN_edges_seconds_on_16_CPUs": 20, "structure_relaxed_by_PET_MAD": {"cell_angstrom": [[3.103, 4.973, 0.0], [-12.412, 4.973, 0.0], [0.0, 0.0, 27.675]], "elements": ["Al", "Al", "Al", "Al", "Al", "N", "N", "N", "N", "N", "Al", "Al", "Al", "Al", "Al", "N", "N", "N", "N", "N", "Al", "Al", "Al", "Al", "Al", "N", "N", "N", "N", "N", "Al", "Al", "Al", "Al", "Al", "N", "N", "N", "N", "N", "Al", "Al", "Al", "Al", "Al", "N", "N", "N", "N", "N", "Al", "Al", "Al", "Al", "Al", "N", "N", "N", "N", "N", "Al", "Al", "Al", "Al", "Al", "N", "N", "N", "N", "N", "Al", "Al", "Al", "Al", "Al", "N", "N", "N", "N", "N", "Rh", "Rh", "Rh", "Rh", "Rh", "Rh", "Rh", "Rh", "Rh", "Rh", "Rh", "Rh", "Rh", "Rh", "Rh", "Rh", "Rh", "Rh", "Rh", "Rh", "Rh", "Rh", "Rh", "Rh", "Rh", "Rh", "Rh", "Rh", "Rh", "Rh", "Rh", "Rh", "Rh", "Rh", "Rh", "Rh", "Rh", "Rh", "Rh", "Rh", "Rh", "Rh", "Rh", "Rh"], "positions_angstrom": [[0.0, 0.126, 5.695], [-9.308, 5.099, 5.695], [-6.206, 5.099, 5.695], [0.0, 5.099, 5.695], [-3.103, 5.099, 5.695], [-9.309, 6.848, 5.5], [-6.206, 6.848, 5.5], [-3.103, 6.848, 5.5], [0.0, 1.876, 5.5], [-3.103, 1.876, 5.5], [-7.757, 7.432, 6.265], [-4.654, 7.432, 6.265], [-4.654, 2.459, 6.265], [-10.86, 7.432, 6.265], [-1.551, 2.459, 6.265], [-10.86, 4.358, 6.333], [-7.757, 4.358, 6.333], [-4.654, 4.358, 6.333], [1.552, 4.358, 6.333], [-1.551, 4.358, 6.333], [-10.86, 4.988, 8.169], [-7.757, 4.988, 8.169], [-4.654, 4.988, 8.169], [1.552, 4.988, 8.169], [-1.551, 4.988, 8.169], [-7.757, 6.874, 8.143], [-4.654, 6.874, 8.143], [-4.654, 1.901, 8.143], [-10.86, 6.874, 8.143], [-1.552, 1.901, 8.143], [-9.309, 7.455, 9.022], [-6.206, 7.456, 9.022], [-3.103, 7.456, 9.022], [0.0, 2.483, 9.022], [-3.103, 2.483, 9.022], [-9.309, 9.353, 9.022], [-9.309, 4.38, 9.022], [-6.206, 4.38, 9.022], [0.0, 4.38, 9.022], [-3.103, 4.38, 9.022], [-9.308, 9.947, 10.834], [-9.31, 4.973, 10.84], [-6.207, 4.977, 10.826], [0.006, 4.973, 10.835], [-3.1, 4.973, 10.83], [-9.313, 6.869, 10.824], [-6.209, 6.874, 10.819], [-3.107, 6.868, 10.82], [0.001, 1.897, 10.818], [-3.102, 1.895, 10.818], [-7.759, 7.46, 11.698], [-4.657, 7.466, 11.699], [-4.657, 2.488, 11.689], [1.545, 2.491, 11.701], [-1.55, 2.486, 11.696], [-10.868, 4.382, 11.747], [-7.75, 4.388, 11.738], [-4.656, 4.379, 11.713], [1.564, 4.383, 11.749], [-1.546, 4.38, 11.728], [-10.868, 4.975, 13.561], [-7.732, 4.96, 13.562], [-4.674, 4.961, 13.52], [1.552, 4.96, 13.571], [-1.533, 4.969, 13.541], [-7.768, 6.854, 13.495], [-4.687, 6.84, 13.481], [-4.652, 1.872, 13.482], [-10.884, 6.85, 13.494], [-1.571, 1.871, 13.485], [-9.333, 7.41, 14.365], [-6.222, 7.473, 14.394], [-6.223, 2.395, 14.385], [-0.034, 2.445, 14.426], [-3.118, 2.516, 14.351], [-9.291, 9.348, 14.508], [-9.304, 4.374, 14.355], [-6.185, 4.285, 14.373], [0.005, 4.315, 14.359], [-3.106, 4.403, 14.356], [-6.186, 9.71, 16.396], [-7.624, 11.973, 16.535], [-2.603, 8.897, 16.398], [-3.949, 11.132, 16.505], [-8.476, 8.375, 16.479], [2.579, 5.63, 16.308], [1.139, 7.847, 16.577], [-0.226, 10.104, 16.32], [-4.775, 7.414, 16.555], [3.341, 9.313, 16.417], [-1.161, 6.603, 16.505], [-6.673, 7.926, 18.355], [-8.047, 10.184, 18.386], [-2.964, 6.989, 18.37], [-4.392, 9.246, 18.37], [-5.787, 11.521, 18.357], [2.08, 3.836, 18.364], [0.696, 6.085, 18.353], [-0.749, 8.374, 18.35], [-2.124, 10.625, 18.365], [2.948, 7.431, 18.366], [1.537, 9.711, 18.369], [-6.22, 9.717, 20.281], [-7.63, 11.977, 20.281], [-2.553, 8.813, 20.281], [-3.963, 11.073, 20.281], [-8.476, 8.361, 20.281], [2.525, 5.648, 20.281], [1.114, 7.908, 20.281], [-0.296, 10.169, 20.281], [-4.809, 7.456, 20.281], [3.371, 9.265, 20.281], [-1.142, 6.552, 20.281], [-6.643, 7.909, 22.175], [-8.053, 10.169, 22.175], [-2.976, 7.004, 22.175], [-4.386, 9.265, 22.175], [-5.797, 11.525, 22.175], [2.102, 3.84, 22.175], [0.691, 6.1, 22.175], [-0.719, 8.361, 22.175], [-2.13, 10.621, 22.175], [2.948, 7.456, 22.175], [1.538, 9.717, 22.175]]}, "structure_relaxed_by_DFT": {"cell_angstrom": [[3.103, 4.973, 0.0], [-12.412, 4.973, 0.0], [0.0, 0.0, 27.675]], "elements": ["Al", "Al", "Al", "Al", "Al", "N", "N", "N", "N", "N", "Al", "Al", "Al", "Al", "Al", "N", "N", "N", "N", "N", "Al", "Al", "Al", "Al", "Al", "N", "N", "N", "N", "N", "Al", "Al", "Al", "Al", "Al", "N", "N", "N", "N", "N", "Al", "Al", "Al", "Al", "Al", "N", "N", "N", "N", "N", "Al", "Al", "Al", "Al", "Al", "N", "N", "N", "N", "N", "Al", "Al", "Al", "Al", "Al", "N", "N", "N", "N", "N", "Al", "Al", "Al", "Al", "Al", "N", "N", "N", "N", "N", "Rh", "Rh", "Rh", "Rh", "Rh", "Rh", "Rh", "Rh", "Rh", "Rh", "Rh", "Rh", "Rh", "Rh", "Rh", "Rh", "Rh", "Rh", "Rh", "Rh", "Rh", "Rh", "Rh", "Rh", "Rh", "Rh", "Rh", "Rh", "Rh", "Rh", "Rh", "Rh", "Rh", "Rh", "Rh", "Rh", "Rh", "Rh", "Rh", "Rh", "Rh", "Rh", "Rh", "Rh"], "positions_angstrom": [[0.0, 0.126, 5.695], [-9.308, 5.099, 5.695], [-6.206, 5.099, 5.695], [0.0, 5.099, 5.695], [-3.103, 5.099, 5.695], [-9.309, 6.848, 5.5], [-6.206, 6.848, 5.5], [-3.103, 6.848, 5.5], [0.0, 1.876, 5.5], [-3.103, 1.876, 5.5], [-7.757, 7.432, 6.265], [-4.654, 7.432, 6.265], [-4.654, 2.459, 6.265], [-10.86, 7.432, 6.265], [-1.551, 2.459, 6.265], [-10.86, 4.358, 6.333], [-7.757, 4.358, 6.333], [-4.654, 4.358, 6.333], [1.552, 4.358, 6.333], [-1.551, 4.358, 6.333], [-10.86, 4.988, 8.169], [-7.757, 4.988, 8.169], [-4.654, 4.988, 8.169], [1.552, 4.988, 8.169], [-1.551, 4.988, 8.169], [-7.757, 6.874, 8.143], [-4.654, 6.874, 8.143], [-4.654, 1.901, 8.143], [-10.86, 6.874, 8.143], [-1.552, 1.901, 8.143], [-9.309, 7.455, 9.022], [-6.206, 7.456, 9.022], [-3.103, 7.456, 9.022], [0.0, 2.483, 9.022], [-3.103, 2.483, 9.022], [-9.309, 9.353, 9.022], [-9.309, 4.38, 9.022], [-6.206, 4.38, 9.022], [0.0, 4.38, 9.022], [-3.103, 4.38, 9.022], [-9.306, 9.946, 10.829], [-9.31, 4.971, 10.838], [-6.205, 4.976, 10.824], [0.007, 4.972, 10.834], [-3.1, 4.972, 10.828], [-9.312, 6.867, 10.822], [-6.209, 6.873, 10.818], [-3.106, 6.867, 10.819], [0.0, 1.896, 10.816], [-3.102, 1.894, 10.818], [-7.76, 7.455, 11.703], [-4.657, 7.463, 11.699], [-4.658, 2.484, 11.694], [1.546, 2.488, 11.698], [-1.55, 2.483, 11.698], [-10.868, 4.379, 11.738], [-7.75, 4.385, 11.727], [-4.654, 4.376, 11.71], [1.565, 4.38, 11.739], [-1.546, 4.377, 11.72], [-10.868, 4.973, 13.552], [-7.732, 4.956, 13.549], [-4.669, 4.96, 13.52], [1.562, 4.953, 13.562], [-1.534, 4.966, 13.533], [-7.771, 6.851, 13.491], [-4.686, 6.838, 13.468], [-4.655, 1.87, 13.478], [-10.883, 6.848, 13.477], [-1.565, 1.865, 13.475], [-9.34, 7.405, 14.371], [-6.218, 7.464, 14.395], [-6.23, 2.391, 14.389], [-0.027, 2.438, 14.42], [-3.115, 2.502, 14.356], [-9.284, 9.354, 14.516], [-9.304, 4.366, 14.338], [-6.184, 4.29, 14.369], [0.01, 4.31, 14.341], [-3.101, 4.394, 14.356], [-6.194, 9.725, 16.377], [-7.627, 11.981, 16.543], [-2.58, 8.882, 16.398], [-3.96, 11.12, 16.507], [-8.468, 8.39, 16.459], [2.548, 5.655, 16.332], [1.132, 7.89, 16.575], [-0.253, 10.158, 16.311], [-4.789, 7.447, 16.565], [3.345, 9.302, 16.398], [-1.154, 6.587, 16.515], [-6.664, 7.933, 18.352], [-8.044, 10.183, 18.375], [-2.968, 7.006, 18.362], [-4.385, 9.273, 18.366], [-5.794, 11.537, 18.354], [2.09, 3.851, 18.353], [0.7, 6.093, 18.346], [-0.74, 8.38, 18.344], [-2.116, 10.626, 18.356], [2.95, 7.444, 18.358], [1.54, 9.726, 18.37], [-6.22, 9.726, 20.275], [-7.63, 11.986, 20.275], [-2.553, 8.822, 20.275], [-3.963, 11.082, 20.275], [-8.476, 8.37, 20.275], [2.525, 5.658, 20.275], [1.114, 7.918, 20.275], [-0.296, 10.178, 20.275], [-4.809, 7.466, 20.275], [3.371, 9.274, 20.275], [-1.142, 6.562, 20.275], [-6.643, 7.918, 22.169], [-8.053, 10.178, 22.169], [-2.976, 7.014, 22.169], [-4.386, 9.274, 22.169], [-5.797, 11.534, 22.169], [2.102, 3.849, 22.169], [0.691, 6.11, 22.169], [-0.719, 8.37, 22.169], [-2.13, 10.63, 22.169], [2.948, 7.466, 22.169], [1.538, 9.726, 22.169]]}, "run_times": ["search of a film's placings with PET-MAD (124 atoms): 92 s on 16 vCPUs (AMD EPYC).", "r²SCAN+rVV10 relaxation of a slab, 5 runs (44 to 124 atoms): 40 to 282 s each on 16 vCPUs (AMD EPYC, Intel Xeon).", "r²SCAN+rVV10 levels of a slab (124 atoms): 106 s on 16 vCPUs (Intel Xeon)."]}